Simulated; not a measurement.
{"formula": "Ba2BiAlSe5", "space_group": "Cmc2_1", "property": "band gap under pressure", "method": {"name": "r²SCAN+rVV10, from cells of slightly less and more volume with the shape and atoms relaxed, at 0 K", "program": "dft", "known_error": "In our tests of r²SCAN on nine mostly stiff crystals without moments, the gap's dE/d ln V was on average 1.0 eV from the measured one and its dE/dP 7 meV per GPa, though a soft crystal's error per GPa can be many times that."}, "notes": ["The slopes leave out spin–orbit coupling, which can change them.", "The remaining notes are on the crystal's structure and ground state.", "Without spin–orbit coupling, the gap in r²SCAN+rVV10 of a compound of Pb, Bi or Po can be far wider than the real one, as it is in PbTe and Bi₂Te₃.", "With spin–orbit coupling a gap in r²SCAN+rVV10 is usually too narrow, so it needn't be nearer the real one than the gap without."], "caution": "Some of these results are doubtful; see the notes after them.", "values": {"gap_slope_with_pressure_meV_per_GPa": -18.8, "gap_slope_with_log_volume_eV": 0.77, "least_direct_gap_slope_with_log_volume_eV": -0.14, "hydrostatic_bulk_modulus_GPa": 40.6}, "structure": {"cell": {"a": 4.224, "b": 18.726, "c": 13.491}, "sites": [["Ba", "4a", 0, 0.1154, 0], ["Ba", "4a", 0, 0.1285, 0.3563], ["Bi", "4a", 0, 0.2039, 0.6538], ["Al", "4a", 0, 0.4461, 0.2657], ["Se", "4a", 0, 0.0299, 0.6722], ["Se", "4a", 0, 0.2911, 0.0091], ["Se", "4a", 0, 0.321, 0.3117], ["Se", "4a", 0, 0.3488, 0.6764], ["Se", "4a", 0, 0.4944, 0.9188]], "relaxed_in": "r²SCAN+rVV10", "starting_structure": "a calculated one from the Alexandria database"}, "ground_state": {"method": "r²SCAN+rVV10", "program": "dft", "energy_above_hull_meV_per_atom": 0, "band_gap_eV": 2.03, "band_gap_with_spin_orbit_eV": 1.58, "magnetic_order": "none"}, "notes_on_the_results": {"notes": ["With 2% less and more volume (steps of 0.02 in ln V), and the shape and atoms relaxed, the pressure changes by +0.85 and −0.78 GPa, which is a bulk modulus of 40.6 GPa. Each 1% of volume changes a by 0.20%, b by 0.40% and c by 0.39%.", "The r²SCAN+rVV10 gap changes by −17 meV when squeezed and by +14 meV when stretched, so dE/d ln V is 0.77 eV and dE/dP is −18.8 meV per GPa.", "The least direct gap changes by +2 meV when squeezed and by −3 meV when stretched, so its dE/d ln V is −0.14 eV and its dE/dP is 3.4 meV per GPa.", "A slope of under 1 eV in the volume is within the method's error, so even its sign is unsure."]}, "run_times": {"this_property": ["r²SCAN+rVV10 relaxation in a fixed cell, 8 runs (18 atoms, 80 k-points): from 25 s (4 steps) to 92 s (6 steps) on 16 vCPUs, summing to 8.0 min.", "r²SCAN+rVV10 single point with band energies, 3 runs (18 atoms, 20 k-points, bands at 23 k-points): 10 to 21 s each on 16 vCPUs, summing to 50 s.", "Together these used 2.4 vCPU-hours."]}}